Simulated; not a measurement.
{"material": "amorphous Hf₅₁Y₂₈Al₂₁ oxynitride with 47% N", "nominal_atomic_percent": {"Al": 8.67, "Hf": 21.07, "N": 27.59, "O": 31.11, "Y": 11.57}, "how_its_cells_were_made": "The learned potential PET-MAD-S 1.6 cooled 6 melts of about 100 atoms (starting temperature 4400 to 4500 K) at 98 to 99 K/ps, with its pressure corrected to DFT's, to 45% of their starting temperature, and then to 300 K in a few ps. VASP, in r²SCAN+rVV10 without spin, then relaxed each glass's atoms and volume at 0 K. Springs kept the hot anions from pairing. So fast a quench leaves more disorder than a real glass has, and the composition may really crystallise or unmix.", "cell": "Number 2 of 6. One cell's values scatter about the glass's.", "atoms_in_the_cell": {"Al": 9, "Hf": 20, "N": 27, "O": 31, "Y": 12}, "structure": {"method": "A learned potential's quench, last relaxed in r²SCAN+rVV10 by our DFT code.", "cubic_cell_side_angstrom": 11.078, "positions_angstrom": {"Al": [[8.21, 0.75, 3.87], [8.4, 6.23, 0.38], [5.67, 8.87, 4.04], [1.73, 7.75, 3.7], [7.16, 3.19, 2.05], [4.08, 7.49, 5.75], [5.83, 4.22, 10.66], [7.17, 6.82, 9.23], [2.99, 3.59, 10.0]], "Hf": [[5.77, 0.04, 2.2], [3.17, 0.46, 10.36], [2.99, 8.9, 1.48], [0.14, 1.93, 10.2], [5.77, 7.67, 0.68], [0.06, 3.72, 7.58], [5.61, 2.37, 5.02], [8.35, 9.28, 2.27], [3.06, 5.74, 1.13], [1.94, 4.74, 4.5], [5.6, 1.56, 8.57], [2.33, 6.12, 8.54], [11.01, 5.56, 10.4], [4.88, 5.3, 3.8], [5.19, 4.91, 7.34], [7.52, 6.92, 5.82], [8.63, 1.24, 7.05], [0.77, 10.89, 7.66], [3.24, 2.31, 2.24], [0.48, 1.63, 4.91]], "N": [[1.93, 5.11, 10.55], [9.89, 9.62, 0.92], [9.23, 3.14, 7.13], [7.66, 1.35, 8.84], [6.71, 5.83, 10.76], [4.92, 1.54, 6.7], [3.02, 4.36, 2.76], [1.56, 1.6, 3.14], [10.41, 3.72, 9.66], [2.85, 6.62, 4.69], [10.19, 1.53, 0.81], [3.98, 7.01, 7.54], [10.51, 0.1, 9.33], [5.87, 3.66, 8.85], [0.57, 5.65, 7.59], [3.84, 7.85, 10.93], [6.91, 10.26, 3.73], [7.53, 1.62, 5.37], [4.53, 1.32, 3.55], [9.97, 5.54, 1.02], [1.94, 7.24, 1.93], [3.22, 4.38, 8.26], [4.9, 9.09, 2.3], [1.85, 0.54, 6.05], [1.08, 3.3, 5.78], [5.73, 7.06, 4.73], [6.93, 6.09, 7.62]], "O": [[7.8, 7.48, 1.48], [3.93, 4.03, 5.39], [0.19, 4.8, 3.58], [0.1, 7.77, 4.28], [2.02, 2.21, 11.07], [8.43, 4.17, 2.8], [4.19, 0.8, 0.99], [3.65, 2.03, 9.23], [6.37, 4.34, 5.56], [0.58, 7.37, 9.57], [5.8, 3.68, 3.06], [9.77, 2.1, 3.93], [1.84, 10.37, 0.58], [0.22, 9.04, 7.14], [7.07, 3.17, 0.3], [2.26, 10.22, 9.0], [8.56, 8.37, 6.71], [8.53, 8.04, 3.97], [7.38, 1.47, 2.43], [1.08, 2.01, 8.28], [6.38, 8.29, 9.79], [9.57, 10.63, 3.52], [4.9, 10.9, 9.52], [9.07, 5.81, 5.34], [4.22, 3.95, 0.2], [7.09, 10.21, 0.89], [10.25, 0.32, 6.22], [2.03, 9.52, 3.34], [8.98, 6.69, 9.69], [4.96, 6.2, 1.94], [4.42, 9.2, 5.37]], "Y": [[0.16, 11.05, 2.08], [9.95, 9.26, 5.25], [3.24, 10.86, 4.61], [8.63, 0.24, 10.76], [0.33, 9.33, 10.4], [2.9, 2.47, 6.99], [9.81, 6.39, 3.23], [4.43, 8.8, 8.95], [8.14, 3.64, 9.1], [10.23, 7.29, 7.8], [10.39, 3.39, 2.11], [8.55, 3.74, 5.02]]}}, "density": {"method": "The volume that VASP's r²SCAN+rVV10 gave after the learned potential's quench.", "known_error": "It was 4% from the measured density (root mean square) in 45 oxide glasses and dense films.", "g_per_cm3": 7.03}, "thermal_conductivity": {"method": "Calculated by the harmonic theory of Allen and Feldman, in r²SCAN+rVV10 without spin, by our plane-wave PAW DFT code. That relaxed the cell's atoms again at its volume, to 0.003 eV/Å, and found its force constants by perturbation theory, at 500 eV and Γ. They were interpolated to 4×4×4 wavevectors, with the long-ranged forces of the Born charges. A mode's diffusivity sums its couplings to the others by the heat flux, and we gave that sum's delta function a Gaussian's standard deviation of 1.2 meV, which is four spacings of the lower half of the modes. The modes have Bose–Einstein statistics, and the structure is frozen at every temperature. Anharmonicity, the long free paths of sound waves, any electrons' heat and a film's interfaces are left out.", "known_error": "It usually reads low, and it failed its check on films. For about 55 bulk oxide glasses at room temperature, it gave a median 0.8 of the measured value, and 0.65 to 1.1 for eight in ten. About a quarter of those were measured as diffusivities, which we multiplied by our own heat capacities. For 19 oxide and nitride films the median was 0.8 too, but that range was 0.5 to 1.6, and it predicted the changes between one laboratory's films no better than assuming none. In–Zn and In–Ga–Zn oxides read 0.45 to 0.75, and no oxide of Hf or Zr could be checked. Other temperatures are nearly unchecked, and the cold values can be much lower still, as Si₃N₄'s was at 100 K.", "cautions": ["Some of these results are doubtful; see the notes after them."], "at_300_k_w_per_m_k": 0.726, "along_x_y_and_z_at_300_k_w_per_m_k": [0.773, 0.682, 0.721], "by_temperature_w_per_m_k": {"100 K": 0.376, "150 K": 0.503, "200 K": 0.6, "250 K": 0.673, "300 K": 0.726, "400 K": 0.793, "500 K": 0.831, "600 K": 0.854}, "notes_on_the_results": {"cautions": ["In this cell, some interpolated modes away from Γ are imaginary, and are left out."]}}, "dielectric_response": {"method": "Perturbation theory in r²SCAN+rVV10 by our DFT code, on a shifted 2×2×2 mesh, with the ions' part from the harmonic modes at Γ. One soft mode can dominate that part in a cell.", "known_error": "These weren't themselves checked against measurements. In 356 oxide cells both constants were a median 2% above those of a method in VASP, whose static constant erred by about 25% against measured oxides. That one was 1.6 to 1.8 times too high for five of nine films with much La or Zr, and only 0.4 to 0.6 of the four highest measured constants, those of Nb₂O₅, SrTa₂O₆, LaLuO₃ and a bismuth borate.", "electronic_dielectric_constant": 4.91, "static_dielectric_constant": 18.9, "mean_born_charges_e": {"Al": 2.74, "Hf": 4.38, "N": -2.96, "O": -2.49, "Y": 3.76}}, "run_times": ["r²SCAN+rVV10 relaxation, perturbation theory with a field and Allen–Feldman sums in our DFT code (99 atoms): 772 s on 16 vCPUs (AMD EPYC)."]}